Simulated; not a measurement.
{"formula": "ZrTeS", "space_group": "C2/m", "property": "electric field gradients and quadrupole couplings", "method": {"name": "r²SCAN+rVV10", "program": "dft", "known_error": "In our tests on 74 crystals, 83 quadrupole couplings of various elements lay typically 10% from the measured ones, and within 25% four times in five, though small ones can be far off."}, "notes": ["The gradients are for atoms at rest. Vzz is the tensor's principal value of largest size. A coupling is the size of eQVzz/h, for the isotope's tabulated quadrupole moment Q (Stone, IAEA, INDC(NDS)-0833, 2021).", "Spin–orbit coupling is left out, which can move the gradients at and beside Te. In our tests it moved some heavy elements' by next to nothing, and Bi's in Bi₂Se₃ by over half."], "caution": "Some of these results are doubtful; see the notes after them.", "values": {"sites": {"Zr": {"Vzz_1e21_V_per_m2": -1.62, "asymmetry": 0.88, "isotope": "91Zr", "quadrupole_coupling_size_MHz": 6.89, "highest_NQR_line_MHz": 1.86}, "Te": {"Vzz_1e21_V_per_m2": -6.14, "asymmetry": 0.96}, "S": {"Vzz_1e21_V_per_m2": 1.05, "asymmetry": 0.17, "Vzz_axis": "at 49° to its shortest bond (to Zr)", "isotope": "33S", "quadrupole_coupling_size_MHz": 1.75, "highest_NQR_line_MHz": 0.881}}}, "structure": {"cell": {"a": 14.07, "b": 3.841, "c": 6.612, "beta": 113.2}, "sites": [["Zr", "4i", 0.2499, 0, 0.2638], ["Te", "4i", 0.108, 0, 0.8016], ["S", "4i", 0.3558, 0, 0.6785]], "relaxed_in": "r²SCAN+rVV10", "starting_structure": "a calculated one from the Alexandria database"}, "ground_state": {"method": "r²SCAN+rVV10", "program": "dft", "energy_above_hull_meV_per_atom": 2, "magnetic_order": "none"}, "notes_on_the_results": {"notes": ["By Löwdin's projections, S's p orbital along the axis of Vzz holds 1.53 electrons, and the two across it 1.54 each on average. These counts move charge from anions to cations, so they compare only between sites with like neighbours, and to about 0.03 electron. In our tests an imbalance of under 0.2 electron followed the gradient poorly.", "At Zr and Te, a coarser mesh of k-points may change the gradient by up to a quarter, or by 0.04 × 10²¹ V/m² where it is small.", "Where the asymmetry is near 1, Vzz's sign and axis say little.", "The remaining notes are on the crystal's structure and ground state.", "The ground state's bands, in r²SCAN+rVV10, touch or overlap only slightly, and that functional can close a real gap."]}, "run_times": {"this_property": ["r²SCAN+rVV10 single point with electric field gradients, 2 runs (6 atoms): 7 s (1,296 k-points) and 14 s (3,024 k-points) on 16 vCPUs (AMD EPYC).", "r²SCAN+rVV10 single point (6 atoms, 648 k-points): 14 s on 16 vCPUs (Intel Xeon).", "Together these used 9.3 vCPU-minutes."]}}